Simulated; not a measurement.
{"formula": "YPdGa3", "space_group": "Pnma", "property": "relaxed structure and formation energy", "method": {"name": "r²SCAN", "program": "dft", "known_error": "On alloys and other crystals with few anions or none in our tests, it missed measured formation enthalpies by 0.05 eV per atom and volumes by 1.5% on average. Its competing phases and elements may have used any of our builds. Put on one zero, their energies agreed within 0.13 meV per atom in nine of ten, but about one magnetic run in fifty ended in another state."}, "notes": ["A learned potential took the relaxation's first steps, and DFT finished it. No distortion of lower symmetry was looked for, except any that an order of spins or orbitals brings, so the crystal may be unstable against one.", "The hull is built from a list of measured and predicted phases of these elements, in the same method. Most of those were relaxed by a learned potential and then loosely by DFT, which in a few left the potential's cell as it was.", "In our tests the cohesive energies of 22 transition metals missed by 0.4 eV per atom on average, and a compound carries its elements' errors in proportion.", "The states at the Fermi level are averaged over about 0.1 eV.", "A label such as Ga1 counts that element's sites, in the structure's order.", "The formation energy is relative to hcp Y (ferromagnetic in r²SCAN, unlike the real metal; the moments lower that metal by about 40 meV per Y atom), fcc Pd (ferromagnetic in r²SCAN, unlike the real metal; the moments lower that metal by about 10 meV per Pd atom) and α-Ga."], "values": {"formation_energy_eV_per_atom": -0.693, "energy_above_hull_meV_per_atom": 48, "cohesive_energy_eV_per_atom": 4.04, "band_gap_eV": 0.0, "states_at_fermi_level_per_eV_per_atom": 0.36, "unenhanced_sommerfeld_coefficient_mJ_per_K2_per_mol_of_atoms": 0.85, "density_g_per_cm3": 7.25, "volume_Å3_per_atom": 18.53, "magnetic_order": "none", "dimensions_of_bonding": 3, "is_polar": false, "nearest_neighbours_Å": {"Pd–Ga": 2.47, "Y–Ga": 2.98}, "neighbours": {"Y": "11 Ga at 2.98 to 3.64 Å and 3 Pd (2 at 3.23 and 1 at 3.55 Å)", "Pd": "7 Ga at 2.47 to 2.63 Å and 2 Y at 3.23 Å", "Ga1": "3 Pd (2 at 2.56 and 1 at 2.57 Å), 6 Ga (1 at 2.65, 1 at 2.73 and 4 at 3.16 Å) and 3 Y (2 at 2.98 and 1 at 3.31 Å)", "Ga2": "2 Pd at 2.63 Å, 6 Ga at 2.65 to 3.19 Å and 4 Y (2 at 3.01, 1 at 3.55 and 1 at 3.64 Å)", "Ga3": "2 Pd at 2.47 and 2.48 Å (143° apart), 6 Ga (2 at 2.91, 2 at 3.16 and 2 at 3.19 Å) and 4 Y (1 at 3.08, 2 at 3.10 and 1 at 3.57 Å)"}, "shortest_distances_of_other_pairs_Å": {"Y–Y": 3.85}, "lowest_mixture_of_other_formulas": [{"formula": "Y6Pd5Ga17", "space_group": "C2/m", "share_of_atoms": 0.933, "formation_energy_eV_per_atom": -0.747, "structure_is_from": "the Materials Project"}, {"formula": "PdGa", "space_group": "P2_13", "share_of_atoms": 0.067, "formation_energy_eV_per_atom": -0.656, "structure_is_from": "the Materials Project"}], "energy_above_that_mixture_meV_per_atom": 48}, "structure": {"cell": {"a": 8.216, "b": 4.219, "c": 10.692}, "sites": [["Y", "4c", 0.1951, 0.25, 0.0167], ["Pd", "4c", 0.0945, 0.25, 0.3556], ["Ga", "4c", 0.0708, 0.25, 0.5957], ["Ga", "4c", 0.367, 0.25, 0.7123], ["Ga", "4c", 0.3914, 0.25, 0.3144]], "relaxed_in": "r²SCAN", "before_relaxation": {"source": "a calculated one from the Alexandria database", "space_group": "Pnma", "cell": {"a": 8.273, "b": 4.239, "c": 10.823}, "sites": [["Y", "4c", 0.1955, 0.25, 0.0149], ["Pd", "4c", 0.0934, 0.25, 0.3552], ["Ga", "4c", 0.0733, 0.25, 0.5951], ["Ga", "4c", 0.369, 0.25, 0.7096], ["Ga", "4c", 0.3924, 0.25, 0.3173]]}}, "notes_on_the_results": {"notes": ["Another structure of this formula, one built by analogy in space group Cmcm, lies 44 meV per atom below the crystal. That structure has a formation energy of −0.738 eV per atom and 18.4 Å³ per atom, and is listed with 10 atoms in its primitive cell. On its own mesh of k-points, that structure's gap is zero in r²SCAN.", "No lower state came from starting with parallel or opposed spins."]}, "run_times": {"relaxation_and_ground_state": ["The learned potential PET-MAD, first guess at the structure, which DFT may not use (20 atoms): 11 s on 4 vCPUs (AMD EPYC).", "r²SCAN single point, 3 runs (20 atoms): from 32 s (108 k-points, light settings) to 53 s (36 k-points, spin-polarised) on 4 vCPUs (Intel Xeon), summing to 2.0 min.", "r²SCAN single point, 9 runs: from 13 s to 43 s (both of those: 20 atoms, 108 k-points, spin-polarised, light settings) on 16 vCPUs, summing to 3.8 min.", "r²SCAN relaxation, 2 runs (20 atoms): 25 s (240 k-points, 4 steps) and 35 s (120 k-points, 6 steps) on 16 vCPUs (Intel Xeon).", "r²SCAN single point with band energies (20 atoms, 120 k-points, bands at 147 k-points): 36 s on 16 vCPUs (Intel Xeon).", "Together these used 95 vCPU-minutes."]}}